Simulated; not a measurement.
{"formula": "Sc2ZrAs", "space_group": "Cmcm", "property": "a calculation that gave no result", "of": {"calculation": "magnetocrystalline anisotropy", "settings": {"functional": "r2SCAN", "self-consistent": false}}, "method": {"name": "magnetocrystalline anisotropy, for the crystal as relaxed in r²SCAN", "program": "dft"}, "caution": "The crystal's structure or ground state is in some doubt; see the notes after the results.", "structure": {"cell": {"a": 4.073, "b": 19.906, "c": 4.144}, "sites": [["Sc", "4c", 0, 0.0636, 0.25], ["Sc", "4c", 0, 0.695, 0.25], ["Zr", "4c", 0, 0.4377, 0.25], ["As", "4c", 0, 0.8322, 0.25]], "relaxed_in": "r²SCAN", "starting_structure": "a calculated one from the Alexandria database"}, "ground_state": {"method": "r²SCAN", "program": "dft", "energy_above_hull_meV_per_atom": 102, "magnetic_order": "antiferromagnetic", "kind_of_order_is_decided_in_this_method": false}, "notes_on_the_results": {"notes": ["The anisotropy is not settled, since the spins' response to spin–orbit coupling could not be solved.", "The remaining notes are on the crystal's structure and ground state.", "The magnetic order is undecided, since the lowest states are too close to rank with confidence. DFT often gives a metal weak moments that the real one lacks, so this one's may not be real."]}, "run_times": {"this_calculation": ["r²SCAN single point with force-theorem magnetic anisotropy, stopped by an error (8 atoms, 240 k-points, spin-polarised): 57 s on 16 vCPUs (AMD EPYC)."]}}